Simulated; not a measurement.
{"formula": "CaPt2Zn5", "space_group": "Immm", "property": "relaxed structure and formation energy", "method": {"name": "r²SCAN", "program": "our DFT code", "known_error": "On alloys and other crystals with few anions or none in our tests, it missed measured formation enthalpies by 0.05 eV per atom and volumes by 1.5% on average. Its competing phases and elements may have used any of our builds. Put on one zero, their energies agreed within 0.13 meV per atom in nine of ten, but about one magnetic run in fifty ended in another state."}, "notes": ["A learned potential took the relaxation's first steps, and DFT finished it. No distortion of lower symmetry was looked for, except any that an order of spins or orbitals brings, so the crystal may be unstable against one.", "The values with spin–orbit coupling rest on a further run, with no atom moved. All the others leave it out. In our tests on six compounds, our DFT code and VASP differed by 0.01 eV per atom on average in the coupling's effect on the formation energy.", "The hull is built from a list of measured and predicted phases of these elements, in the same method. Most of those were relaxed by a learned potential and then loosely by DFT, which in a few left the potential's cell as it was.", "In our tests the cohesive energies of 22 transition metals missed by 0.4 eV per atom on average, and a compound carries its elements' errors in proportion.", "The states at the Fermi level are averaged over about 0.1 eV.", "A label such as Zn1 counts that element's sites, in the structure's order.", "The formation energy is relative to fcc Ca, fcc Pt and hcp Zn.", "Our list of phases has no other structure of this formula, so none was compared."], "values": {"formation_energy_eV_per_atom": -0.506, "energy_above_hull_meV_per_atom": 77, "cohesive_energy_eV_per_atom": 3.11, "band_gap_eV": 0.0, "states_at_fermi_level_per_eV_per_atom": 0.37, "unenhanced_sommerfeld_coefficient_mJ_per_K2_per_mol_of_atoms": 0.86, "density_g_per_cm3": 8.91, "volume_Å3_per_atom": 17.64, "magnetic_order": "none", "formation_energy_with_spin_orbit_eV_per_atom": -0.488, "band_gap_with_spin_orbit_eV": 0.0, "states_at_fermi_level_with_spin_orbit_per_eV_per_atom": 0.36, "dimensions_of_bonding": 3, "is_polar": false, "nearest_neighbours_Å": {"Pt–Zn": 2.49, "Ca–Pt": 3.09}, "neighbours": {"Ca": "4 Pt at 3.09 Å and 14 Zn (8 at 3.35, 2 at 3.71 and 4 at 3.72 Å)", "Pt": "7 Zn (1 at 2.49, 2 at 2.51 and 4 at 2.61 Å) and 2 Ca at 3.09 Å", "Zn1": "2 Pt at 2.49 Å (180° apart), 8 Zn at 2.79 Å and 2 Ca at 3.71 Å", "Zn2": "3 Pt (1 at 2.51 and 2 at 2.61 Å), 6 Zn at 2.77 to 2.96 Å and 2 Ca at 3.35 Å"}, "shortest_distances_of_other_pairs_Å": {"Ca–Ca": 3.89, "Pt–Pt": 3.89}, "lowest_mixture_of_other_formulas": [{"formula": "CaPt2Zn4", "space_group": "P4_2/mnm", "share_of_atoms": 0.816, "formation_energy_eV_per_atom": -0.65, "structure_is_from": "Alexandria"}, {"formula": "Ca4Zn51", "space_group": "R-3", "share_of_atoms": 0.117, "formation_energy_eV_per_atom": -0.196, "structure_is_from": "the Materials Project"}, {"formula": "PtZn3", "space_group": "I4/mmm", "share_of_atoms": 0.068, "formation_energy_eV_per_atom": -0.441, "structure_is_from": "the Materials Project"}], "energy_above_that_mixture_meV_per_atom": 77}, "structure": {"cell": {"a": 3.893, "b": 7.413, "c": 9.779}, "sites": [["Ca", "2a", 0, 0, 0], ["Pt", "4j", 0.5, 0, 0.2456], ["Zn", "2d", 0.5, 0, 0.5], ["Zn", "8l", 0, 0.1869, 0.3534]], "relaxed_in": "r²SCAN", "before_relaxation": {"source": "a calculated one from the Alexandria database", "space_group": "Immm", "cell": {"a": 3.853, "b": 7.671, "c": 9.866}, "sites": [["Ca", "2a", 0, 0, 0], ["Pt", "4j", 0.5, 0, 0.2438], ["Zn", "2d", 0.5, 0, 0.5], ["Zn", "8l", 0, 0.1903, 0.3523]]}}, "notes_on_the_results": {"notes": ["No lower state came from starting with parallel or opposed spins."]}, "run_times": {"relaxation_and_ground_state": ["The learned potential PET-MAD, first guess at the structure, which DFT may not use (8 atoms): 14 s on 4 vCPUs (AMD EPYC).", "Our DFT code, r²SCAN single point, 7 runs (8 atoms): from 9 s (288 k-points, light settings) to 21 s (288 k-points, spin-polarised, light settings) on 4 vCPUs (AMD EPYC), summing to 1.8 min.", "Our DFT code, r²SCAN single point, 4 runs (16 atoms, 144 k-points, spin-polarised, light settings): 10 to 12 s each on 16 vCPUs (AMD EPYC), summing to 44 s.", "Our DFT code, r²SCAN relaxation, 2 runs (8 atoms): 12 s (288 k-points, 6 steps) and 14 s (640 k-points, 5 steps) on 16 vCPUs (AMD EPYC).", "Our DFT code, r²SCAN single point with band energies (8 atoms, 320 k-points, bands at 286 k-points): 12 s on 16 vCPUs (AMD EPYC).", "Our DFT code, r²SCAN single point with density of states (8 atoms, 135 k-points, 1,080-point k-mesh for the density of states): 23 s on 4 vCPUs (AMD EPYC).", "Our DFT code, r²SCAN+SOC single point with density of states (8 atoms, 135 k-points, 1,080-point k-mesh for the density of states): 26 s on 16 vCPUs (AMD EPYC).", "Together these used 38 vCPU-minutes."]}}